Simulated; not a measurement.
{"formula": "La2RhPd3Si4", "space_group": "P-4m2", "property": "Bader charges", "method": {"name": "r²SCAN, with Bader's analysis of the density", "program": "our DFT code", "known_error": "In our tests on over 100 crystals, our DFT code's and VASP's mean charges of an element differed by 0.01 e in the median, and by about 0.3 e at most, in perchlorates, where our DFT code's match a calculation with all the electrons."}, "notes": ["Sites are numbered by element in the order of the structure's list, and are given only where an element's atoms differ by 0.05 e or more.", "A Bader charge is not an oxidation state: in a salt it's usually smaller, and in an alloy it also counts how the atoms share the space.", "Our own script averages the atoms' charges, and gives any maximum of the density on a bond between two like atoms of a non-metal or metalloid to those atoms.", "Electrons between the atoms, as in an electride, count as an atom's unless the density has a maximum there."], "structure": {"cell": {"a": 4.243, "c": 10.066}, "sites": [["La", "2g", 0, 0.5, 0.2566], ["Rh", "1a", 0, 0, 0], ["Pd", "1b", 0.5, 0.5, 0], ["Pd", "2g", 0, 0.5, 0.6238], ["Si", "1c", 0.5, 0.5, 0.5], ["Si", "1d", 0, 0, 0.5], ["Si", "2g", 0, 0.5, 0.8754]], "relaxed_in": "r²SCAN", "starting_structure": "a calculated one from the Alexandria database"}, "values": {"mean_charges_e": {"La": 1.59, "Rh": -0.89, "Pd": -1.06, "Si": 0.22}, "charges_of_unlike_sites_e": {"Pd1": -0.79, "Pd2": -1.19, "Si1": 0.26, "Si2": 0.26, "Si3": 0.18}, "mean_basin_volumes_Å3": {"La": 20.5, "Rh": 19.9, "Pd": 20.0, "Si": 15.1}}, "ground_state": {"method": "r²SCAN", "program": "our DFT code", "energy_above_hull_meV_per_atom": 39, "magnetic_order": "none"}, "run_times": {"this_property": ["Our DFT code, r²SCAN single point with Bader charges (10 atoms, 486 k-points): 37 s on 4 vCPUs (AMD EPYC)."]}}